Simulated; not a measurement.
{"formula": "CeRuB2", "space_group": "Pnma", "property": "surface energy and work function", "of": {"face": "(0 0 1)", "terminations": ["2 B, with 2 B at 0.50 Å beneath it as cut", "Ce, with Ru at 0.18 Å beneath it as cut"]}, "method": {"name": "r²SCAN on a slab", "program": "dft", "known_error": "In our r²SCAN tests, work functions were 0.2 eV too low on average and up to 0.7 (37 faces of 16 crystals), and five elements' mean surface energies within 21% of measurement; compounds' are untested."}, "notes": ["The slab has no spin, so any moment that Ce would take up at the face is left out.", "The surface stress is rough: in our test on one face of a metal, it went from 0.8 to 1.9 N/m with the mesh and the thickness.", "The cut breaks 25.2 Ce–B (2.71 to 2.97 Å), 18.9 Ce–Ru (2.83 to 3.60 Å), 18.9 Ru–B (2.25 to 2.36 Å) and 6.3 Ce–Ce (3.35 Å) bonds per nm², for the two new faces together.", "The slab's two sides differ, so its energy and stress are their means, and any pair of numbers is in the order of the terminations.", "The slab is bare and stoichiometric. A learned potential (PET-OMat) chose its cut and starting positions, from which r²SCAN relaxed it, with its middle held. A reconstruction may have been missed, and no other thickness was tried.", "The remaining notes are on the crystal's structure and ground state.", "r²SCAN leaves the 4f electron of trivalent Ce at the Fermi level, which can make an insulator a metal. A partly filled 4f shell has several states in r²SCAN, and a calculation can end in one that is up to 0.1 eV per atom above the lowest."], "caution": "Some of these results are doubtful; see the notes after them.", "values": {"mean_surface_energy_J_per_m2": 2.39, "work_function_eV": [4.45, 3.09], "mean_tensile_surface_stress_averaged_over_directions_N_per_m": 0.4, "outer_atoms_move_out_from_slab_middle_A": [{"B": -0.37}, {"Ce": -0.1}]}, "structure": {"cell": {"a": 5.903, "b": 5.377, "c": 6.452}, "sites": [["Ce", "4c", 0.002, 0.25, 0.1548], ["Ru", "4c", 0.3077, 0.25, 0.8169], ["B", "8d", 0.1222, 0.0897, 0.5388]], "relaxed_in": "r²SCAN", "starting_structure": "a calculated one from the Materials Project", "slab": {"atoms": 32, "thickness_A": 12.9, "surface_cell": {"a": 5.38, "b": 5.9, "gamma": 90.0}}}, "ground_state": {"method": "r²SCAN", "program": "dft", "energy_above_hull_meV_per_atom": 0, "magnetic_order": "none"}, "notes_on_the_results": {"notes": ["Those differ slightly, which adds to the error of any difference between the runs, and can by itself fail a check."]}, "run_times": {"this_property": ["The learned potential PET-OMat, first guess at the structure, which DFT may not use (16 atoms): 11 s on 4 vCPUs (AMD EPYC).", "The learned potential PET-OMat, screening and relaxations of candidate slabs, 3 runs (at most 112 atoms): from 64 s (1 face) to 3.8 min (13 faces) on 16 vCPUs, summing to 6.1 min.", "r²SCAN relaxation in a fixed cell (48 atoms, 35 k-points, cell with vacuum, 10 steps): 13 min on 16 vCPUs (AMD EPYC).", "r²SCAN single point (48 atoms, 77 k-points, cell with vacuum): 24 s on one H100 GPU.", "r²SCAN single point (16 atoms, 1,155 k-points): 4.5 min on 4 vCPUs (AMD EPYC 9R45).", "r²SCAN relaxation in a fixed cell, 2 runs (32 atoms, cell with vacuum): 54 s (42 k-points, 6 steps) and 1.7 min (49 k-points, 10 steps) on 16 vCPUs (Intel Xeon).", "r²SCAN single point, 4 runs: from 22 s (16 atoms, 1,210 k-points) to 82 s (32 atoms, 110 k-points, cell with vacuum) on 16 vCPUs (Intel Xeon), summing to 3.0 min.", "Together these used 6.8 vCPU-hours and 24 s of an H100.", "These runs were for 3 cuts of its faces together."]}}